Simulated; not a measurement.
{"material": "amorphous As₃₂Sb₃₁Te₃₇", "nominal_atomic_percent": {"As": 32.0, "Sb": 31.0, "Te": 37.0}, "how_its_cells_were_made": "A learned potential (a NEP) cooled 6 melts of about 99 atoms (starting temperature 1200 K) at 0.7 to 2.1 K/ps, under 0.3 GPa, and another, PET-MAD, annealed them. VASP, in r²SCAN+rVV10 without spin, then relaxed each glass's atoms and volume at 0 K. The melts were cooled under a load, which was chosen to bring six trial glasses near their measured densities. So fast a quench leaves more disorder than a real glass has, and the composition may really crystallise or unmix.", "cell": "Number 1 of 6. One cell's values scatter about the glass's.", "atoms_in_the_cell": {"As": 31, "Sb": 31, "Te": 36}, "structure": {"method": "A learned potential's quench, last relaxed in r²SCAN+rVV10 by our DFT code.", "cubic_cell_side_angstrom": 14.607, "positions_angstrom": {"As": [[7.51, 6.96, 11.22], [8.59, 5.72, 13.15], [5.28, 5.6, 0.18], [6.41, 5.43, 2.4], [0.99, 13.13, 5.02], [8.96, 2.21, 7.84], [0.36, 1.64, 14.55], [10.12, 5.82, 6.41], [10.37, 4.42, 11.92], [0.52, 14.55, 12.77], [6.26, 3.85, 9.44], [12.63, 11.53, 11.32], [8.26, 6.89, 7.56], [6.18, 7.92, 14.47], [8.96, 5.79, 9.62], [12.85, 12.53, 6.94], [4.59, 8.86, 1.52], [13.55, 11.67, 4.72], [6.24, 1.28, 0.59], [5.54, 5.41, 11.24], [0.26, 3.76, 3.18], [6.11, 0.09, 8.7], [10.64, 10.94, 9.9], [1.8, 1.91, 3.86], [12.08, 10.42, 7.95], [6.64, 4.22, 13.18], [14.52, 0.75, 4.99], [14.34, 4.67, 5.48], [0.69, 12.29, 7.33], [11.88, 7.52, 6.68], [6.55, 14.44, 13.15]], "Sb": [[0.06, 8.66, 9.21], [5.65, 13.95, 6.09], [3.89, 2.63, 0.57], [3.99, 13.79, 12.69], [9.89, 11.72, 2.95], [11.39, 12.4, 13.58], [6.14, 5.24, 7.09], [6.49, 9.93, 7.4], [2.14, 5.76, 6.15], [4.32, 12.98, 9.83], [4.28, 2.03, 9.12], [4.51, 9.23, 11.09], [13.53, 7.1, 4.58], [9.24, 4.72, 3.98], [10.22, 14.52, 7.1], [0.6, 3.91, 13.1], [0.6, 1.89, 7.35], [0.45, 7.08, 0.62], [2.39, 0.34, 1.65], [11.87, 4.1, 1.38], [10.09, 8.65, 13.84], [12.57, 0.63, 11.96], [7.95, 1.71, 10.28], [4.13, 11.57, 6.8], [4.67, 7.11, 3.59], [6.29, 10.43, 2.98], [0.86, 6.38, 10.83], [7.02, 12.45, 0.27], [11.27, 3.58, 7.58], [1.3, 10.31, 13.5], [13.09, 6.15, 8.92]], "Te": [[3.16, 2.71, 12.42], [9.25, 13.22, 9.47], [4.8, 7.81, 8.48], [9.18, 3.36, 1.32], [12.38, 1.38, 0.24], [0.86, 9.58, 1.74], [11.74, 10.32, 0.89], [3.75, 11.11, 4.04], [12.2, 5.48, 13.55], [2.28, 4.9, 8.9], [7.0, 8.37, 4.84], [8.32, 8.11, 1.38], [10.95, 7.41, 10.27], [1.28, 8.44, 6.57], [7.19, 2.85, 5.65], [9.11, 13.98, 1.47], [12.5, 0.76, 8.68], [1.37, 14.22, 8.94], [5.21, 14.13, 2.33], [2.2, 10.68, 10.36], [9.69, 2.03, 12.7], [6.45, 11.13, 10.24], [11.16, 2.69, 4.83], [4.22, 11.17, 13.72], [13.28, 9.12, 12.17], [10.39, 9.79, 6.03], [11.21, 6.66, 2.9], [12.08, 13.4, 3.42], [13.77, 2.93, 10.87], [8.03, 12.4, 5.62], [2.51, 7.47, 13.28], [8.76, 10.98, 12.86], [14.35, 12.73, 14.5], [2.1, 5.41, 2.23], [3.41, 2.34, 6.45], [5.32, 3.27, 3.4]]}}, "density": {"method": "The volume that VASP's r²SCAN+rVV10 gave after the learned potential's quench.", "known_error": "It was about 4% under the measured density in 32 chalcogenide glasses and films.", "g_per_cm3": 5.7}, "thermal_conductivity": {"method": "Calculated by the harmonic theory of Allen and Feldman, in r²SCAN+rVV10 without spin, by our plane-wave PAW DFT code. That relaxed the cell's atoms again at its volume, to 0.003 eV/Å, and found its force constants by perturbation theory, at 300 eV and Γ. They were interpolated to 4×4×4 wavevectors. The long-ranged forces of the Born charges are left out in this cell, where the filled and empty levels at that k-point, which may be a defect's, lie within 0.5 eV, and the levels there are smeared by 0.05 eV. A mode's diffusivity sums its couplings to the others by the heat flux, and we gave that sum's delta function a Gaussian's standard deviation of 0.32 meV, which is four spacings of the lower half of the modes. The modes have Bose–Einstein statistics, and the structure is frozen at every temperature. Anharmonicity, the long free paths of sound waves, any electrons' heat and a film's interfaces are left out.", "known_error": "It usually reads low, and it failed its check on changes. For about 35 chalcogenide glasses and films at room temperature, it gave a median of about 0.75 of the measured value, and 0.6 to 1.15 for eight in ten. Most bulk selenides read about 0.7, as did Ge₂Sb₂Te₅, the best-measured film, while one laboratory's films and two Te-rich glasses mostly read high. It followed the changes among bulk Ge–Ga–Se glasses, but among like tellurides it did worse than assuming none. Other temperatures are unchecked, and many such glasses soften or crystallise below 600 K.", "at_300_k_w_per_m_k": 0.168, "along_x_y_and_z_at_300_k_w_per_m_k": [0.178, 0.157, 0.17], "by_temperature_w_per_m_k": {"100 K": 0.158, "150 K": 0.164, "200 K": 0.167, "250 K": 0.168, "300 K": 0.168, "400 K": 0.169, "500 K": 0.169, "600 K": 0.17}}, "notes_on_the_results": {"remarks": ["2 of the 6 melts showed Bragg peaks at first, and ended amorphous only when cooled again, faster."]}, "run_times": ["r²SCAN+rVV10 relaxation, perturbation theory and Allen–Feldman sums in our DFT code (98 atoms): 996 s on 16 vCPUs (AMD EPYC)."]}